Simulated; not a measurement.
{"formula": "AgCuCdSiTe4", "space_group": "I-4", "property": "point defect", "of": {"defect": "Li on Cd's site"}, "method": {"name": "r²SCAN+rVV10 supercell at one k-point, searched from several starting structures in PBEsol, corrected for its size, and set against HSE06's band edges", "program": "VASP 6.6.1, with our DFT code for the band edges and the permittivity, and pydefect 0.10.1 for the correction", "known_error": "Twenty-four acceptors' levels were 0.26 eV from measured ones on average, and mostly too deep; formation energies were 0.5 eV off for Schottky and Frenkel pairs, nearly all in halides, and a like calculation of neutral oxygen vacancies was 0.8 eV off."}, "notes": ["Charges from +1 to −1 were calculated, in a supercell of 48 atoms whose images lie 11.5 Å apart. There, at one mean-value k-point, away from Γ, VASP relaxed six defect structures with PBEsol, and then, with r²SCAN+rVV10, the best at each charge that the defect held. A relaxation stops, often at its first step in the second functional, once it is predicted to gain under 4 meV more in the first or 8 meV in the second, and that gain is counted. One that runs out of steps may have up to 50 meV left. The size correction (after Kumagai and Oba) uses a static permittivity of 11.9 to 12.7 by axis.", "Only the nearest neighbours are listed, so longer bonds may be left out.", "The remaining notes are on the crystal's structure and ground state.", "r²SCAN+rVV10 puts Cu's and Ag's filled d levels too high, so such a compound's gap is typically 0.6 to 1.1 eV too narrow, and can close.", "With spin–orbit coupling a gap in r²SCAN+rVV10 is usually too narrow, so it needn't be nearer the real one than the gap without."], "structure": {"cell": {"a": 6.231, "c": 12.021}, "sites": [["Ag", "2a", 0, 0, 0], ["Cu", "2b", 0, 0, 0.5], ["Cd", "2c", 0, 0.5, 0.25], ["Si", "2d", 0, 0.5, 0.75], ["Te", "8g", 0.2151, 0.2581, 0.6214]], "relaxed_in": "r²SCAN+rVV10", "starting_structure": "a calculated one from the Open Quantum Materials Database"}, "values": {"host_band_gap_eV": 1.16, "stable_charges": [0, -1], "transition_levels": [{"charges": "0/-1", "above_valence_band_eV": 0.04, "below_conduction_band_eV": 1.13, "kind": "shallow acceptor"}], "formation_energy_with_fermi_level_at_valence_band_top_eV": {"0": 0.48, "-1": 0.52}, "formation_energy_with_fermi_level_in_mid_gap_eV": -0.06, "growth_for_these_energies": {"favours_the_defect": "most", "chemical_potentials_from_elements_at_0_K_eV": {"Li": -1.84, "Cd": -1.02}, "in_equilibrium_with": ["the phases into which the crystal would decompose, in its place", "solid CdTe from the Materials Project", "solid SiTe₂ (structure by analogy)", "solid Ag₈SiTe₆ from Alexandria", "solid Cu₃SiTe₄ from Alexandria", "solid LiSiTe₂ (structure by analogy)"]}}, "ground_state": {"method": "r²SCAN+rVV10", "program": "our DFT code", "energy_above_hull_meV_per_atom": 12, "magnetic_order": "none"}, "notes_on_the_results": {"notes": ["Aligned by the mean electrostatic potential, HSE06's valence-band top lies 0.37 eV below r²SCAN+rVV10's, and its conduction-band bottom 0.15 eV above r²SCAN+rVV10's, whose gap is 0.64 eV with the supercell's settings. These values leave out spin–orbit coupling, which narrows the ground state's gap by 0.18 eV. Unless it is said below, a deep level stays put while those edges move, so its depth changes by that edge's shift.", "The level (0/−1) is shallow: no deeper state of its hole was found by a search that began in PBEsol, and a hydrogen-like model with a calculated band mass of 0.41 free-electron masses binds it by roughly 0.037 eV.", "At a charge of −1, it has 4 Te at 2.79 Å, where Cd had 4 Te at 2.85 Å.", "These energies put the crystal 12 meV per atom above its competing phases of other formulas, which is within the functional's error, so it is taken as level with them, which narrows the chemical potentials' range or fixes them.", "With the Fermi level less than 0.64 eV below the conduction-band bottom its energy is below zero, so it would form until it had pushed the Fermi level back."]}, "run_times": {"this_property": ["Our DFT code, r²SCAN single point, 2 runs (8 atoms): 13 s (36 k-points) and 16 s (200 k-points) on 4 vCPUs.", "Our DFT code, r²SCAN single point with band energies, 3 runs (8 atoms): from 21 s (5×5×5 k-mesh, bands at 3 k-points) to 62 s (5×5×5 k-mesh, bands at 87 k-points) on 4 vCPUs (Intel Xeon), summing to 1.8 min.", "Our DFT code, HSE06 single point with band energies (8 atoms, 75 k-points, bands at 1 k-point): 65 s on 16 vCPUs (AMD EPYC).", "Our DFT code, HSE06 single point (8 atoms, 75 k-points): 52 s on 16 vCPUs (AMD EPYC).", "Our DFT code, r²SCAN DFPT Γ-point phonons, permittivity and Born charges with their ground state (8 atoms, 200 k-points, further k-points of its own for the field's response): 1.9 min on 16 vCPUs (AMD EPYC).", "pydefect, finite-size charge corrections, 5 runs: 2 to 3 s each on 4 vCPUs (AMD EPYC), summing to 12 s.", "Its runs, timed or not, include those on the perfect crystal, and any on an element, but not those behind its hull of competing phases."]}}